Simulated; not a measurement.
{"formula": "Ag4Cu2F9", "space_group": "C2/c", "property": "band gap", "method": {"name": "HSE06, without phonons or spin–orbit coupling", "program": "dft", "known_error": "In our tests HSE06 and r²SCAN disagreed on which magnets are half-metals, as on Co₂MnSi and Co₂FeSi, and we have no test of one spin's gap against measurement."}, "notes": ["HSE06 exaggerates a metal's splitting of the spins, and can make a half-metal of one that really has no such gap, or no moments.", "The calculation keeps the crystal's symmetry, so it could miss a gap that needs orbitals or charges to order, or atoms to pair.", "The remaining notes are on the crystal's structure and ground state.", "Without a U, r²SCAN can turn an insulating oxide or halide with moments into a metal.", "r²SCAN can give a metal moments that are too large, or that the real one lacks, and can choose the wrong order."], "values": {"band_gap_eV": 0.0, "gap_of_one_spin_eV": 3.33}, "structure": {"cell": {"a": 10.157, "b": 5.659, "c": 14.605, "beta": 92.09}, "sites": [["Ag", "8f", 0.1653, 0.022, 0.1891], ["Ag", "8f", 0.1748, 0.0085, 0.9826], ["Cu", "8f", 0.0055, 0.4737, 0.8484], ["F", "4e", 0, 0.2802, 0.25], ["F", "8f", 0.0083, 0.1872, 0.5832], ["F", "8f", 0.1269, 0.3254, 0.767], ["F", "8f", 0.1341, 0.3722, 0.096], ["F", "8f", 0.1604, 0.3789, 0.4154]], "relaxed_in": "r²SCAN", "starting_structure": "a calculated one from the Alexandria database"}, "ground_state": {"method": "r²SCAN", "program": "dft", "energy_above_hull_meV_per_atom": 57, "band_gap_eV": 0.0, "magnetic_order": "ferromagnetic"}, "notes_on_the_results": {"notes": ["It is a half-metal in HSE06: the majority spin has a gap of 3.33 eV, with the Fermi level about 0.4 eV above the gap's lower edge.", "In r²SCAN it is a half-metal too.", "The remaining notes are on the crystal's structure and ground state.", "The ground state's Fermi level lies about 0.2 eV below a gap of about 0.6 eV, with 2 holes between them for every 30 atoms."]}, "run_times": {"this_property": ["HSE06 single point with band energies, 2 runs (30 atoms, 50 k-points, bands at 10 k-points, spin-polarised): 3.2 to 3.6 min each on 32 vCPUs (AMD EPYC).", "PBEsol+U single point, 2 runs (30 atoms, 9 k-points, spin-polarised): 13 to 15 s each on 4 vCPUs (AMD EPYC).", "PBEsol+U search for the lowest filling of the orbitals (30 atoms, 9 k-points, spin-polarised, light settings): 5.8 min on 4 vCPUs (AMD EPYC).", "Together these used 4.0 vCPU-hours."]}}